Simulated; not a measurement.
{"formula": "CuBe2GaTe4", "space_group": "I-42m", "property": "refractive index and optical absorption", "method": {"name": "r²SCAN+rVV10 by independent particles, moved to HSE06's gap, without excitons, local fields, phonons or spin–orbit coupling", "program": "dft", "known_error": "In our tests on 54 crystals with direct gaps over 1.2 eV, it missed the refractive index measured below the gap by 3% on average, while Abbe numbers were about a quarter too high, and absorption near the edge was often only half the measured."}, "notes": ["If p, d or f levels of Te form a band edge, spin–orbit coupling mixes them, which can shrink the spread between polarisations.", "The onsets share the error of HSE06's gap. In our tests on 80 compounds of Cu or Ag, HSE06 missed the measured gap by 0.35 eV on average, and was usually too narrow.", "The remaining notes are on the crystal's structure and ground state.", "r²SCAN+rVV10 puts Cu's and Ag's filled d levels too high, so such a compound's gap is typically 0.6 to 1.1 eV too narrow, and can close.", "With spin–orbit coupling a gap in r²SCAN+rVV10 is usually too narrow, so it needn't be nearer the real one than the gap without."], "caution": "Some of these results are doubtful; see the notes after them.", "structure": {"cell": {"a": 5.816, "c": 11.635}, "sites": [["Cu", "2a", 0, 0, 0], ["Be", "4d", 0, 0.5, 0.25], ["Ga", "2b", 0, 0, 0.5], ["Te", "8i", 0.2443, 0.2443, 0.1332]], "relaxed_in": "r²SCAN+rVV10", "starting_structure": "a calculated one, made by putting other elements into a structure from the Materials Project or the Crystallography Open Database and relaxing it with the learned potential PET-OMat"}, "values": {"refractive_index_at_long_wavelengths": 2.85, "electronic_permittivity": 8.1, "refractive_index_at_589_nm": 3.19, "refractive_index_at_589_nm_by_polarisation": {"across c": 3.2, "along c": 3.16}, "birefringence_at_long_wavelengths": 0.003, "birefringence_at_589_nm": 0.043, "abbe_number": null, "onset_of_direct_absorption_at_1_per_μm_eV": 2.36, "onset_above_band_gap_eV": 0.75, "onset_of_direct_absorption_at_10_per_μm_eV": 2.69, "direct_absorption_at_589_nm_per_μm": 0, "efficiency_of_an_ideal_solar_cell_0.5_μm_thick_by_direct_absorption_percent": 9.2}, "ground_state": {"method": "r²SCAN+rVV10", "program": "dft", "energy_above_hull_meV_per_atom": 18, "magnetic_order": "none"}, "notes_on_the_results": {"notes": ["Every transition is moved up by 0.57 eV, which makes the least direct gap 2.34 eV, as in HSE06. The band gap in HSE06 is 1.61 eV, and without phonons nothing is absorbed between the two.", "The transition across r²SCAN+rVV10's least direct gap, at Γ, is allowed: its Kane energy 2|p|²/m is 4.4 eV, as a mean over polarisations (6.6 across c and 0.00 along c). That is summed over the 2 transitions within about 0.03 eV of the lowest.", "Some polarisation reaches 1 per μm at 2.34 eV, and at 2.54 eV all of them do, a spread of 0.20 eV. By axis, it is first reached at 2.34 eV across c and 2.54 eV along c.", "Up to 9 eV, the mean ε₂, smoothed, has peaks of 6.3 at 3.1 eV and 14 at 6.0 eV.", "The mean index rises by 0.4533 from 656 to 486 nm, for an Abbe number of 4.8, which doesn't count, since the crystal absorbs at or near those wavelengths.", "Sunlight (AM1.5G) offers 25.2 mA/cm² above the band gap of 1.61 eV, of which a film 500 nm thick on a mirror, with no reflection at its front, absorbs 7.8. With only the radiative loss of a perfect absorber with that gap, a film's efficiency would be 9.2%. That counts only direct absorption. With so indirect a gap a real film also absorbs with a phonon's help, as silicon does, and could be far more efficient.", "Spin–orbit coupling, which is left out, narrows the least direct gap by 0.28 eV, and may move the onsets by as much. The absorption at 589 nm could then be much stronger."]}, "run_times": {"this_property": ["HSE06 single point with band energies (8 atoms, 75 k-points, bands at 4 k-points): 54 s on 16 vCPUs (AMD EPYC).", "r²SCAN+rVV10 single point with independent-particle optics, 2 runs (8 atoms, 5×5×5 k-mesh): 22 s (1 k-point for the optics, 15 empty bands) and 82 s (37 empty bands) on 4 vCPUs (AMD EPYC).", "Together these used 21 vCPU-minutes."]}}